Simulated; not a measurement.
{"series": "Core levels of the products of the adsorption of compounds of Al on bare CoSi₂(111), ending in a Si–Co–Si trilayer", "what_changes": "the ligands", "about": "These values are gathered from the members' own records, and the series may have further members that aren't given here. A pair of members is compared in the methods that have both. The methods disagree on it if two put it in opposite orders, each by more than any stated margin, and it's otherwise too close to tell if one is within that margin. Signs are counted likewise. A percentage is null where the mean size is within the margin. Agreement between methods doesn't show that they're right.", "quantities": [{"quantity": "Al 2p3/2 binding energy from the Fermi level, in eV", "methods_and_checks": ["Plane-wave PAW DFT in VASP 6.6.1, as the difference of total energies with and without a core hole, corrected on a surface for the hole's periodic images. Each functional takes the same structure, which r²SCAN+rVV10 in our DFT code relaxed, mostly from a learned potential's proposal. Each element's binding energies are tied to one measured line, so the functionals' agreement on their size shows little, and it's their changes between members that test them. The runs have a frozen core, and on our test molecules r²SCAN's 2p shifts of Al, Si, P and S were on average 6 to 7% larger than all-electron PySCF's, by up to 0.6 eV, and some metals' were off by as large a share or more. A small shift whose initial- and final-state parts nearly cancel can be off by a larger one. A member with unlike atoms of an element gives the sort that its note names. Unless the quantity names an element, that atom can be of another element from one member to the next, as the one that binds comes first. Outside metals each face has its own zero, its vacuum level, so a change of binding energy between faces includes that of their potentials, and spectra wouldn't show it as it stands. Members can differ in their site and coverage, and their own records have the known errors."], "members": [{"member": "AlMeCl2", "note": "2p3/2 of Al in AlCl2, bonded to 2 Cl, and to Co of the surface; its sort is unchecked against measurements", "r²SCAN": 73.54, "RPBE": 73.52, "PBEsol": 73.5}, {"member": "AlHMe2", "note": "2p3/2 of Al in CH3Al, bonded to C, and to 3 Si and 3 Co of the surface; its sort is unchecked against measurements", "r²SCAN": 72.64, "RPBE": 72.69, "PBEsol": 72.71}, {"member": "AlMe2Cl", "note": "2p3/2 of Al in CH3AlCl, bonded to C and Cl, and to Co and 2 Si of the surface; its sort is unchecked against measurements", "r²SCAN": 73.16, "RPBE": 73.18, "PBEsol": 73.17}, {"member": "AlMe3", "note": "2p3/2 of Al in CH3Al, bonded to C, and to 3 Si and 3 Co of the surface; its sort is unchecked against measurements", "r²SCAN": 72.6, "RPBE": 72.65, "PBEsol": 72.66}, {"member": "AlH3(NMe3)", "note": "2p3/2 of Al in C3H11AlN, bonded to 2 H and N, and to Co and Si of the surface; its sort is unchecked against measurements", "r²SCAN": 73.29, "RPBE": 73.33, "PBEsol": 73.26}, {"member": "AlMe2(OiPr)", "note": "2p3/2 of Al in C4H10AlO, bonded to O and C, and to Co of the surface; its sort is unchecked against measurements", "r²SCAN": 73.27, "RPBE": 73.3, "PBEsol": 73.27}, {"member": "AlEt3", "note": "2p3/2 of Al in C2H5Al, bonded to C, and to 3 Si and 3 Co of the surface; its sort is unchecked against measurements", "r²SCAN": 72.51, "RPBE": 72.57, "PBEsol": 72.58}], "agreement": {"margin": 0.1, "all methods": {"on_each_member's_sign": {"agree": 7, "disagree": 0}, "on_each_pair's_order": {"agree": 16, "disagree": 0, "too_close_to_tell": 5}}, "RPBE against r²SCAN": {"on_each_member's_sign": {"agree": 7, "disagree": 0}, "on_each_pair's_order": {"agree": 18, "disagree": 0, "too_close_to_tell": 3}, "mean_difference": 0.0329, "mean_absolute_difference_as_percent_of_the_mean_size": 0.1, "mean_absolute_difference_in_changes_between_members_as_percent_of_their_mean_size": 6.3}, "PBEsol against r²SCAN": {"on_each_member's_sign": {"agree": 7, "disagree": 0}, "on_each_pair's_order": {"agree": 16, "disagree": 0, "too_close_to_tell": 5}, "mean_difference": 0.02, "mean_absolute_difference_as_percent_of_the_mean_size": 0.1, "mean_absolute_difference_in_changes_between_members_as_percent_of_their_mean_size": 11.6}}}, {"quantity": "shift of the named atom's line from the free molecule's, in eV", "methods_and_checks": ["Plane-wave PAW DFT in VASP 6.6.1, as the difference of total energies with and without a core hole, corrected on a surface for the hole's periodic images. Each functional takes the same structure, which r²SCAN+rVV10 in our DFT code relaxed, mostly from a learned potential's proposal. Each element's binding energies are tied to one measured line, so the functionals' agreement on their size shows little, and it's their changes between members that test them. The runs have a frozen core, and on our test molecules r²SCAN's 2p shifts of Al, Si, P and S were on average 6 to 7% larger than all-electron PySCF's, by up to 0.6 eV, and some metals' were off by as large a share or more. A small shift whose initial- and final-state parts nearly cancel can be off by a larger one. A member with unlike atoms of an element gives the sort that its note names. Unless the quantity names an element, that atom can be of another element from one member to the next, as the one that binds comes first. Outside metals each face has its own zero, its vacuum level, so a change of binding energy between faces includes that of their potentials, and spectra wouldn't show it as it stands. Members can differ in their site and coverage, and their own records have the known errors."], "members": [{"member": "AlMeCl2", "note": "2p3/2 of Al in AlCl2, bonded to 2 Cl, and to Co of the surface; counted from free AlMeCl2's Al bonded to C and 2 Cl; its sort is unchecked against measurements", "r²SCAN": -2.71, "RPBE": -2.78, "PBEsol": -2.68}, {"member": "AlHMe2", "note": "2p3/2 of Al in CH3Al, bonded to C, and to 3 Si and 3 Co of the surface; counted from free AlHMe2's Al bonded to H and 2 C; its sort is unchecked against measurements", "r²SCAN": -1.87, "RPBE": -2.0, "PBEsol": -1.87}, {"member": "AlMe2Cl", "note": "2p3/2 of Al in CH3AlCl, bonded to C and Cl, and to Co and 2 Si of the surface; counted from free AlMe2Cl's Al bonded to 2 C and Cl; its sort is unchecked against measurements", "r²SCAN": -2.01, "RPBE": -2.1, "PBEsol": -2.0}, {"member": "AlMe3", "note": "2p3/2 of Al in CH3Al, bonded to C, and to 3 Si and 3 Co of the surface; counted from free AlMe3's Al bonded to 3 C; its sort is unchecked against measurements", "r²SCAN": -1.45, "RPBE": -1.57, "PBEsol": -1.45}, {"member": "AlH3(NMe3)", "note": "2p3/2 of Al in C3H11AlN, bonded to 2 H and N, and to Co and Si of the surface; counted from free AlH3(NMe3)'s Al bonded to 3 H and N; its sort is unchecked against measurements", "r²SCAN": 0.1, "RPBE": -0.07, "PBEsol": 0.03}, {"member": "AlMe2(OiPr)", "note": "2p3/2 of Al in C4H10AlO, bonded to O and C, and to Co of the surface; counted from free AlMe2(OiPr)'s Al bonded to O and 2 C; its sort is unchecked against measurements", "r²SCAN": -0.88, "RPBE": -0.99, "PBEsol": -0.9}, {"member": "AlEt3", "note": "2p3/2 of Al in C2H5Al, bonded to C, and to 3 Si and 3 Co of the surface; counted from free AlEt3's Al bonded to 3 C; its sort is unchecked against measurements", "r²SCAN": -1.11, "RPBE": -1.22, "PBEsol": -1.1}], "agreement": {"margin": 0.1, "all methods": {"on_each_member's_sign": {"agree": 6, "disagree": 0, "too_close_to_tell": 1}, "on_each_pair's_order": {"agree": 20, "disagree": 0, "too_close_to_tell": 1}}, "RPBE against r²SCAN": {"on_each_member's_sign": {"agree": 6, "disagree": 0, "too_close_to_tell": 1}, "on_each_pair's_order": {"agree": 20, "disagree": 0, "too_close_to_tell": 1}, "mean_difference": -0.114, "mean_absolute_difference_as_percent_of_the_mean_size": 7.9, "mean_absolute_difference_in_changes_between_members_as_percent_of_their_mean_size": 3.4}, "PBEsol against r²SCAN": {"on_each_member's_sign": {"agree": 6, "disagree": 0, "too_close_to_tell": 1}, "on_each_pair's_order": {"agree": 21, "disagree": 0}, "mean_difference": -0.00571, "mean_absolute_difference_as_percent_of_the_mean_size": 1.4, "mean_absolute_difference_in_changes_between_members_as_percent_of_their_mean_size": 3.2}}}, {"quantity": "C 1s binding energy from the Fermi level, in eV", "methods_and_checks": ["Plane-wave PAW DFT in VASP 6.6.1, as the difference of total energies with and without a core hole, corrected on a surface for the hole's periodic images. Each functional takes the same structure, which r²SCAN+rVV10 in our DFT code relaxed, mostly from a learned potential's proposal. Each element's binding energies are tied to one measured line, so the functionals' agreement on their size shows little, and it's their changes between members that test them. The runs have a frozen core, and on our test molecules r²SCAN's 2p shifts of Al, Si, P and S were on average 6 to 7% larger than all-electron PySCF's, by up to 0.6 eV, and some metals' were off by as large a share or more. A small shift whose initial- and final-state parts nearly cancel can be off by a larger one. A member with unlike atoms of an element gives the sort that its note names. Unless the quantity names an element, that atom can be of another element from one member to the next, as the one that binds comes first. Outside metals each face has its own zero, its vacuum level, so a change of binding energy between faces includes that of their potentials, and spectra wouldn't show it as it stands. Members can differ in their site and coverage, and their own records have the known errors."], "members": [{"member": "AlMeCl2", "note": "1s of C in CH3, bonded to 3 H, and to Si of the surface; its sort is unchecked against measurements", "r²SCAN": 282.97, "RPBE": 283.08, "PBEsol": 283.11}, {"member": "AlHMe2", "note": "1s of C in CH3, bonded to 3 H, and to Si of the surface; its sort is unchecked against measurements", "r²SCAN": 283.21, "RPBE": 283.31, "PBEsol": 283.34}, {"member": "AlMe2Cl", "note": "1s of C in CH3, bonded to 3 H, and to Si of the surface; its sort is unchecked against measurements", "r²SCAN": 283.21, "RPBE": 283.3, "PBEsol": 283.33}, {"member": "AlMe3", "note": "1s of C in CH3, bonded to 3 H, and to Si of the surface; its sort is unchecked against measurements", "r²SCAN": 283.34, "RPBE": 283.42, "PBEsol": 283.45}, {"member": "AlH3(NMe3)", "note": "1s of C in C3H11AlN, bonded to 3 H and N; its own record has a doubt; its sort is unchecked against measurements. With a hole in every cell the work function is under 2 eV, so the species probably draws too many electrons.", "r²SCAN": 286.78, "RPBE": 286.8, "PBEsol": 286.74}, {"member": "AlMe2(OiPr)", "note": "1s of C in CH3, bonded to 3 H, and to Si of the surface; its sort is unchecked against measurements", "r²SCAN": 283.4, "RPBE": 283.49, "PBEsol": 283.51}, {"member": "AlEt3", "note": "1s of C in C2H5, bonded to 2 H and C, and to Si of the surface; its sort is unchecked against measurements", "r²SCAN": 283.37, "RPBE": 283.46, "PBEsol": 283.52}], "agreement": {"margin": 0.1, "all methods": {"on_each_member's_sign": {"agree": 7, "disagree": 0}, "on_each_pair's_order": {"agree": 17, "disagree": 0, "too_close_to_tell": 4}}, "RPBE against r²SCAN": {"on_each_member's_sign": {"agree": 7, "disagree": 0}, "on_each_pair's_order": {"agree": 17, "disagree": 0, "too_close_to_tell": 4}, "mean_difference": 0.0829, "mean_absolute_difference_as_percent_of_the_mean_size": 0.0, "mean_absolute_difference_in_changes_between_members_as_percent_of_their_mean_size": 2.6}, "PBEsol against r²SCAN": {"on_each_member's_sign": {"agree": 7, "disagree": 0}, "on_each_pair's_order": {"agree": 17, "disagree": 0, "too_close_to_tell": 4}, "mean_difference": 0.103, "mean_absolute_difference_as_percent_of_the_mean_size": 0.0, "mean_absolute_difference_in_changes_between_members_as_percent_of_their_mean_size": 5.4}}}, {"quantity": "Cl 2p3/2 binding energy from the Fermi level, in eV", "methods_and_checks": ["Plane-wave PAW DFT in VASP 6.6.1, as the difference of total energies with and without a core hole, corrected on a surface for the hole's periodic images. Each functional takes the same structure, which r²SCAN+rVV10 in our DFT code relaxed, mostly from a learned potential's proposal. Each element's binding energies are tied to one measured line, so the functionals' agreement on their size shows little, and it's their changes between members that test them. The runs have a frozen core, and on our test molecules r²SCAN's 2p shifts of Al, Si, P and S were on average 6 to 7% larger than all-electron PySCF's, by up to 0.6 eV, and some metals' were off by as large a share or more. A small shift whose initial- and final-state parts nearly cancel can be off by a larger one. A member with unlike atoms of an element gives the sort that its note names. Unless the quantity names an element, that atom can be of another element from one member to the next, as the one that binds comes first. Outside metals each face has its own zero, its vacuum level, so a change of binding energy between faces includes that of their potentials, and spectra wouldn't show it as it stands. Members can differ in their site and coverage, and their own records have the known errors."], "members": [{"member": "AlMeCl2", "note": "2p3/2 of Cl in AlCl2, bonded to Al; its sort is unchecked against measurements", "r²SCAN": 198.24, "RPBE": 198.31, "PBEsol": 198.35}, {"member": "AlMe2Cl", "note": "2p3/2 of Cl in CH3AlCl, bonded to Al, and to Si of the surface; its sort is unchecked against measurements", "r²SCAN": 199.07, "RPBE": 199.08, "PBEsol": 199.12}], "agreement": {"margin": 0.1, "all methods": {"on_each_member's_sign": {"agree": 2, "disagree": 0}, "on_each_pair's_order": {"agree": 1, "disagree": 0}}, "RPBE against r²SCAN": {"on_each_member's_sign": {"agree": 2, "disagree": 0}, "on_each_pair's_order": {"agree": 1, "disagree": 0}, "mean_difference": 0.04, "mean_absolute_difference_as_percent_of_the_mean_size": 0.0, "mean_absolute_difference_in_changes_between_members_as_percent_of_their_mean_size": 7.2}, "PBEsol against r²SCAN": {"on_each_member's_sign": {"agree": 2, "disagree": 0}, "on_each_pair's_order": {"agree": 1, "disagree": 0}, "mean_difference": 0.08, "mean_absolute_difference_as_percent_of_the_mean_size": 0.0, "mean_absolute_difference_in_changes_between_members_as_percent_of_their_mean_size": 7.2}}}, {"quantity": "shift from the substrate's own line, of a surface atom that the species has changed, in eV", "methods_and_checks": ["Plane-wave PAW DFT in VASP 6.6.1, as the difference of total energies with and without a core hole, corrected on a surface for the hole's periodic images. Each functional takes the same structure, which r²SCAN+rVV10 in our DFT code relaxed, mostly from a learned potential's proposal. Each element's binding energies are tied to one measured line, so the functionals' agreement on their size shows little, and it's their changes between members that test them. The runs have a frozen core, and on our test molecules r²SCAN's 2p shifts of Al, Si, P and S were on average 6 to 7% larger than all-electron PySCF's, by up to 0.6 eV, and some metals' were off by as large a share or more. A small shift whose initial- and final-state parts nearly cancel can be off by a larger one. A member with unlike atoms of an element gives the sort that its note names. Unless the quantity names an element, that atom can be of another element from one member to the next, as the one that binds comes first. Outside metals each face has its own zero, its vacuum level, so a change of binding energy between faces includes that of their potentials, and spectra wouldn't show it as it stands. Members can differ in their site and coverage, and their own records have the known errors."], "members": [{"member": "AlMeCl2", "note": "2p3/2 of surface Co bonded to 7 Si, and to Al of the species; its sort is unchecked against measurements", "r²SCAN": -0.05, "RPBE": -0.07, "PBEsol": -0.06}, {"member": "AlHMe2", "note": "2p3/2 of surface Co bonded to H and 7 Si, and to Al of the species; its sort is unchecked against measurements", "r²SCAN": -0.02, "RPBE": -0.04, "PBEsol": -0.03}, {"member": "AlMe2Cl", "note": "2p3/2 of surface Co bonded to 7 Si, and to Al of the species; its sort is unchecked against measurements", "r²SCAN": -0.02, "RPBE": -0.04, "PBEsol": -0.03}, {"member": "AlMe3", "note": "2p3/2 of surface Co bonded to 7 Si, and to Al of the species; its sort is unchecked against measurements", "r²SCAN": -0.32, "RPBE": -0.32, "PBEsol": -0.31}, {"member": "AlH3(NMe3)", "note": "2p3/2 of surface Si bonded to H, 3 Co and 2 Si, and to Al of the species; its sort is unchecked against measurements", "r²SCAN": -0.04, "RPBE": -0.05, "PBEsol": -0.05}, {"member": "AlMe2(OiPr)", "note": "2p3/2 of surface Co bonded to 7 Si, and to Al of the species; its sort is unchecked against measurements", "r²SCAN": -0.02, "RPBE": -0.02, "PBEsol": -0.02}, {"member": "AlEt3", "note": "2p3/2 of surface Co bonded to 7 Si, and to Al of the species; its sort is unchecked against measurements", "r²SCAN": -0.32, "RPBE": -0.32, "PBEsol": -0.31}], "agreement": {"margin": 0.1, "all methods": {"on_each_member's_sign": {"agree": 2, "disagree": 0, "too_close_to_tell": 5}, "on_each_pair's_order": {"agree": 10, "disagree": 0, "too_close_to_tell": 11}}, "RPBE against r²SCAN": {"on_each_member's_sign": {"agree": 2, "disagree": 0, "too_close_to_tell": 5}, "on_each_pair's_order": {"agree": 10, "disagree": 0, "too_close_to_tell": 11}, "mean_difference": -0.01, "mean_absolute_difference_as_percent_of_the_mean_size": 8.9, "mean_absolute_difference_in_changes_between_members_as_percent_of_their_mean_size": 7.8}, "PBEsol against r²SCAN": {"on_each_member's_sign": {"agree": 2, "disagree": 0, "too_close_to_tell": 5}, "on_each_pair's_order": {"agree": 10, "disagree": 0, "too_close_to_tell": 11}, "mean_difference": -0.00286, "mean_absolute_difference_as_percent_of_the_mean_size": 7.6, "mean_absolute_difference_in_changes_between_members_as_percent_of_their_mean_size": 7.2}}}]}